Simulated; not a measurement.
{"formula": "InAlSe3", "space_group": "Cmc2_1", "property": "Bader charges", "method": {"name": "r²SCAN+rVV10, with Bader's analysis of the density", "program": "our DFT code", "known_error": "In our tests on over 100 crystals, our DFT code's and VASP's mean charges of an element differed by 0.01 e in the median, and by about 0.3 e at most, in perchlorates, where our DFT code's match a calculation with all the electrons."}, "notes": ["Sites are numbered by element in the order of the structure's list, and are given only where an element's atoms differ by 0.05 e or more.", "A Bader charge is not an oxidation state: in a salt it's usually smaller, and in an alloy it also counts how the atoms share the space.", "Our own script averages the atoms' charges, and gives any maximum of the density on a bond between two like atoms of a non-metal or metalloid to those atoms.", "The remaining notes are on the crystal's structure and ground state.", "The gap in r²SCAN+rVV10 is typically 20 to 30% too narrow, by our tests."], "values": {"mean_charges_e": {"In": 1.26, "Al": 2.21, "Se": -1.16}, "charges_of_unlike_sites_e": {"Se1": -1.29, "Se2": -1.12, "Se3": -1.07}, "mean_basin_volumes_Å3": {"In": 16.7, "Al": 6.5, "Se": 35.1}}, "structure": {"cell": {"a": 3.927, "b": 20.327, "c": 6.438}, "sites": [["In", "4a", 0, 0.1652, 0], ["Al", "4a", 0, 0.3828, 0.0633], ["Se", "4a", 0, 0.0638, 0.7053], ["Se", "4a", 0, 0.2784, 0.2465], ["Se", "4a", 0, 0.3973, 0.6995]], "relaxed_in": "r²SCAN+rVV10", "starting_structure": "a calculated one from the Alexandria database"}, "ground_state": {"method": "r²SCAN+rVV10", "program": "our DFT code", "energy_above_hull_meV_per_atom": 8, "magnetic_order": "none"}, "notes_on_the_results": {"notes": ["The remaining notes are on the crystal's structure and ground state.", "The crystal lies 8 meV per atom above another structure of this formula, one from the Materials Project in space group P6_1."]}, "run_times": {"this_property": ["Our DFT code, r²SCAN+rVV10 single point with Bader charges (10 atoms, 144 k-points): 43 s on 4 vCPUs (AMD EPYC)."]}}